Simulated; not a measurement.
{"formula": "Ba4Ta2WO12", "space_group": "R3m", "property": "piezoelectric response", "method": {"name": "r²SCAN, from the Berry phases and stresses of strained cells, the Born charges and the vibrations at Γ, at 0 K", "program": "dft", "known_error": "In our tests of r²SCAN on three crystals like wurtzite, d₃₃ was 2 to 20% from the measured one, and a soft crystal's coefficients, or those whose electrons' and atoms' parts largely cancel, can be much further off."}, "notes": ["The coefficients are the independent ones of one domain, in Voigt's notation, with x along a and y in the plane of a and b. e is for a held strain, and d for a free crystal. Both change sign in the inverted crystal.", "The values leave out spin–orbit coupling.", "The remaining notes are on the crystal's structure and ground state.", "In a wide-gap oxide of Ti, V, Nb, Ta, Mo or W, the gap in r²SCAN is typically 0 to 15% below the measured edge of absorption, by our tests.", "With spin–orbit coupling a gap in r²SCAN is usually too narrow, so it needn't be nearer the real one than the gap without."], "values": {"largest_longitudinal_e_C_per_m2": 0.43, "largest_longitudinal_d_pC_per_N": 3.8, "largest_shear_d_pC_per_N": 7.5, "size_of_hydrostatic_d_pC_per_N": 1.6, "largest_longitudinal_g_mV_m_per_N": 8.2, "largest_thickness_coupling_k2_percent": 0.2, "largest_shear_thickness_coupling_k2_percent": 0.4, "largest_clamped_film_e31f_C_per_m2": 0.34, "largest_harvesting_figure_GPa": 0.22, "e_C_per_m2": {"e15": -0.3, "e22": -0.16, "e31": -0.2, "e33": -0.17}, "d_pC_per_N": {"d15": -6.8, "d22": -1.6, "d31": -0.5, "d33": -0.5}, "elastic_constants_GPa": {"C11": 242, "C12": 79.1, "C13": 68.0, "C33": 185, "C44": 52.1, "C14": 15.6}}, "structure": {"cell": {"a": 5.779, "c": 28.181}, "sites": [["Ba", "3a", 0, 0, 0], ["Ba", "3a", 0, 0, 0.1505], ["Ba", "3a", 0, 0, 0.4218], ["Ba", "3a", 0, 0, 0.5782], ["Ta", "3a", 0, 0, 0.2883], ["Ta", "3a", 0, 0, 0.7105], ["W", "3a", 0, 0, 0.8671], ["O", "9b", 0.1634, 0.8366, 0.7418], ["O", "9b", 0.1639, 0.8361, 0.3269], ["O", "9b", 0.1654, 0.8346, 0.9137], ["O", "9b", 0.1754, 0.8246, 0.5026]], "relaxed_in": "r²SCAN", "starting_structure": "a guess, made by putting other elements into another crystal's structure, and relaxing or resizing it with learned potentials"}, "ground_state": {"method": "r²SCAN", "program": "dft", "energy_above_hull_meV_per_atom": 0, "magnetic_order": "none"}, "notes_on_the_results": {"notes": ["The longitudinal e is largest in size along (x, y, z) = (0.00, 0.83, 0.55), at −0.43 C/m². Of that, −0.03 comes from the electrons with the atoms held, and −0.40 from the atoms' shifts, to which the vibration at 125 cm⁻¹ (63% O and 25% Ba, by kinetic energy) gives −0.34.", "A plate's most nearly longitudinal thickness vibration has a coupling k² of up to 0.2%, with the plate's normal along (x, y, z) = (0.00, 0.71, 0.70). Along it, the static permittivity with the cell held is 45.9, and the stiffness against stretching is 177 GPa. A shear thickness vibration's k² is up to 0.4%, with the normal along a. Its motion is along (x, y, z) = (0.00, −0.40, 0.92), with an e of 0.34 C/m² in size and a stiffness at zero field of 45.4 GPa. The static permittivity along that normal is 70.5.", "In a film that its substrate holds in the plane, the transverse coefficient e₃₁,f, which is the charge on its faces for a stretch in the plane, is up to 0.34 C/m² in size, with the film's normal along (x, y, z) = (0.00, 1.00, 0.09). With that normal, e₃₁,f is +0.34 C/m² for a stretch along (x, y, z) = (1.00, 0.00, 0.00), against +0.14 for one across that. Of the +0.34, +0.05 comes from the electrons with the atoms held, and +0.29 from the atoms' shifts, to which the vibration at 125 cm⁻¹ (63% O and 25% Ba, by kinetic energy) gives +0.43. The harvesting figure e₃₁,f²/ε is up to 0.22 GPa, with the normal along (x, y, z) = (0.36, 0.74, 0.57), where e₃₁,f is 0.32 C/m² in size and the film's relative permittivity is 54.1.", "In size, the largest longitudinal d is 3.8 pC/N, along (x, y, z) = (0.00, 0.86, 0.50). The largest voltage coefficient g of a plate with electrodes on its faces, which is d over the free crystal's permittivity, both along its normal, is 8.2 mV m/N, along (x, y, z) = (0.00, 0.71, 0.70). The largest shear coefficient of any cut is 7.5 pC/N in size, with the field along a, and the shear in a plane that contains the field. The hydrostatic coefficient, which is the polarisation that an equal pressure on all sides gives, is 1.6 pC/N in size. For a field along the polar axis, in whichever sense gives the larger result, the least of the three principal strain coefficients is 0.5 pC/N. That is no further from zero than its error of 0.8 pC/N, so its sign isn't settled."]}, "run_times": {"this_property": ["r²SCAN DFPT Γ-point phonons, permittivity and Born charges with their ground state (19 atoms, 32 k-points, further k-points of its own for the field's response): 31 s on 16 vCPUs (AMD EPYC).", "r²SCAN single point with Berry-phase polarisation (19 atoms, 5×5×5 k-mesh): 20 s on 4 vCPUs (AMD EPYC).", "r²SCAN single point with Berry-phase polarisation, 4 runs (19 atoms, 5×5×5 k-mesh): 11 to 14 s each on 16 vCPUs (AMD EPYC), summing to 50 s.", "Together these used 23 vCPU-minutes."]}}